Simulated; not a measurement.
{"formula": "YbS", "space_group": "Fm-3m", "property": "the optical frequencies, with the atoms that move in each", "method": {"name": "lattice dynamics at Γ, starting from the crystal as relaxed in r²SCAN+D3", "program": "our DFT code", "run_in": "r²SCAN+D3", "as_run": ["Our DFT code calculated the vibrations at Γ by perturbation theory in r²SCAN+D3, for the relaxed crystal."], "in_general": "The harmonic frequencies at the zone centre of the primitive cell are calculated in the ground state's own method and magnetic order, for a metal or an insulator. They leave out the longitudinal shift, anharmonicity and the rest of the zone, so they can't show that a crystal is stable. Against 15 or more crystals' measurements, r²SCAN's and HSE06's highest frequency was typically 2 or 3% off, more if soft. Our DFT code gives the force constants, or VASP the forces on displaced atoms, from which our own scripts take them. The scripts impose the crystal's symmetry and the acoustic sum rule, and find the modes."}, "notes": ["Our DFT code calculated the vibrations at Γ by perturbation theory in r²SCAN+D3, for the relaxed crystal."], "values": {"lowest_optical_vibration_at_Γ_in_cm⁻¹": 237, "highest_vibration_at_Γ_without_the_longitudinal_shift_in_cm⁻¹": 237}, "structure": {"cell": {"a": 5.518}, "sites": [["Yb", "4a", 0, 0, 0], ["S", "4b", 0.5, 0.5, 0.5]], "relaxed_in": "r²SCAN+D3", "starting_structure": "a measured one from the Crystallography Open Database"}, "notes_on_the_results": {"notes": ["Optical vibrations at Γ in cm⁻¹: 237 (×3). Its kinetic energy is 84% S and 16% Yb.", "Each element's frequency in cm⁻¹, if one of its atoms moved in every primitive cell, all in step, with the other atoms held, as a root mean square over sites and directions: Yb 94 and S 217. That leaves out the forces between an atom and its own copies, the nearest 3.9 Å away, so an atom that moved alone could be far faster. The root mean square of all the frequencies at Γ, with the three acoustic ones as zero, is 167 cm⁻¹."]}, "run_times": {"this_calculation": ["Our DFT code, r²SCAN+D3 DFPT Γ-point phonons with their ground state (2 atoms, 17×17×17 k-mesh): 25 s on 16 vCPUs (Intel Xeon)."]}}